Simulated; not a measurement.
{"formula": "BaZnSnS4", "space_group": "Fdd2", "property": "doping limits", "method": {"name": "r²SCAN+rVV10 supercells of the charged native defects, at one k-point, corrected for their size, and set against HSE06's band edges", "program": "VASP 6.6.1, with our DFT code for the band edges and the permittivity, and pydefect 0.10.1 for the correction", "known_error": "Where two crystals' limits differed by 0.75 eV or more, the one with the lower value had reached the higher measured carrier density in 26 of 26 p-type pairs, mostly against three oxides, and 36 of 47 n-type ones, and in wide gaps the limits can be too hopeful by 0.7 eV or more."}, "notes": ["A limit is the Fermi level at which the first of these native defects costs nothing, and says nothing of whether a dopant dissolves or is shallow.", "The remaining notes are on the crystal's structure and ground state.", "The gap in r²SCAN+rVV10 is typically 20 to 30% too narrow, by our tests."], "caution": "Some of these results are doubtful; see the notes after them.", "values": {"host_band_gap_eV": 3.42, "p_type_limit_above_valence_band_eV": 0.81, "n_type_limit_below_conduction_band_eV": 0.64, "growth_for_these_limits": "the best for each doping"}, "structure": {"cell": {"a": 21.391, "b": 21.868, "c": 12.689}, "sites": [["Ba", "8a", 0, 0, 0.0034], ["Ba", "8a", 0, 0, 0.5], ["Ba", "16b", 0.001, 0.2482, 0.0019], ["Zn", "16b", 0.0723, 0.1253, 0.2143], ["Zn", "16b", 0.1115, 0.1246, 0.7501], ["Sn", "16b", 0.0701, 0.375, 0.2917], ["Sn", "16b", 0.1132, 0.3757, 0.752], ["S", "16b", 0.0277, 0.3759, 0.6327], ["S", "16b", 0.0327, 0.124, 0.8718], ["S", "16b", 0.0457, 0.1261, 0.3886], ["S", "16b", 0.0482, 0.3742, 0.1083], ["S", "16b", 0.1248, 0.4573, 0.3776], ["S", "16b", 0.1263, 0.4569, 0.8791], ["S", "16b", 0.125, 0.0431, 0.1294], ["S", "16b", 0.1245, 0.0432, 0.6266]], "relaxed_in": "r²SCAN+rVV10", "starting_structure": "a measured one from the Crystallography Open Database"}, "ground_state": {"method": "r²SCAN+rVV10", "program": "our DFT code", "energy_above_hull_meV_per_atom": 10, "magnetic_order": "none"}, "notes_on_the_results": {"notes": ["The limits are from vacancies of Ba, Zn, Sn and S; the vacancy of a whole SnS₄ ion; interstitial Ba, Zn, Sn and S; the antisites S on Ba, S on Zn, S on Sn, Ba on S, Zn on S, Sn on Ba, Sn on Zn, Ba on Sn, Zn on Sn and Sn on S. Of the sites of S, only three were calculated. Net charges are in brackets, with any spin. With its electrons paired, each is taken at its usual charges, or, if it has none, at growing charges of both signs, up to one that is too great for it, and beyond 4 only as far as its ions' full charges lead. Unpaired electrons are tried where one of those states has a level for them. A listed state needn't be the defect's stable one anywhere in the gap, and at a high charge may include carriers that the host traps beside it. No molecular ion was calculated as an interstitial. The supercell has 56 atoms, and its images lie 12.4 Å apart. There, at one mean-value k-point, away from Γ, VASP relaxed 157 defect structures with PBEsol, and then, with r²SCAN+rVV10, each defect's best at each charge that it held. A relaxation stops, often at its first step in the second functional, once it is predicted to gain under 4 meV more in the first or 8 meV in the second, and that gain is counted. One that runs out of steps may have up to 50 meV left. The size correction (after Kumagai and Oba) uses a static permittivity of 7.5 to 9.1 by axis.", "Aligned by the mean electrostatic potential, HSE06's valence-band top lies 0.41 eV below r²SCAN+rVV10's, and its conduction-band bottom 0.24 eV above r²SCAN+rVV10's, whose gap is 2.76 eV with the supercell's settings. These values leave out spin–orbit coupling, which narrows the ground state's gap by 0.02 eV. The chemical potentials are bounded by the crystal's competing phases, calculated in our DFT code with r²SCAN+rVV10 at 0 K. Any lower form of its own formula is ignored. These energies put the crystal 10 meV per atom above its competing phases of other formulas, which is within the functional's error, so it is taken as level with them, which narrows the chemical potentials' range or fixes them.", "p-type limit: 0.81 eV, counted from the valence-band top into the gap. With the Fermi level there, Sn on Zn (2+) costs nothing. This is with chemical potentials, counted from the elements at 0 K, of −4.91 eV for Ba, −1.77 eV for Zn, −1.43 eV for Sn and −0.18 eV for S, in equilibrium with solid ZnS from the Materials Project, solid BaSnS₃ from the Materials Project, solid Ba₂SnS₅ (structure by analogy) and solid Ba₂SnS₄ from the Materials Project. The limit depends on how stable solid Ba₂SnS₅ really is, for which only a predicted structure was used.", "In that growth, with the Fermi level at the valence-band top, the formation energies, in the order in which the donors would pin it, are −1.62 eV for Sn on Zn (2+), −1.12 eV for interstitial Ba (2+), −0.68 eV for interstitial Sn (2+), −0.51 eV for interstitial Zn (2+), −0.11 eV for Sn on Zn (+, spin 1/2), −0.21 eV for the S vacancy (2+), 0.12 eV for Zn on S (4+), 0.54 eV for Ba on S (4+), 0.45 eV for Ba on S (3+, spin 1/2), 0.90 eV for S on Zn (4+), 0.47 eV for Zn on S (2+), 0.59 eV for Ba on S (2+), 0.61 eV for S on Zn (2+), 0.94 eV for S on Zn (3+, spin 1/2), 0.67 eV for S on Sn (2+), 1.17 eV for Zn on S (3+, spin 1/2), 0.88 eV for Sn on Ba (2+), 2.12 eV for the SnS₄ vacancy (4+), 2.40 eV for S on Ba (4+), 1.96 eV for S on Ba (3+, spin 1/2), 3.43 eV for S on Ba (5+, spin 1/2), 1.93 eV for S on Ba (2+), 0.98 eV for Sn on Ba (+, spin 1/2), 3.07 eV for the SnS₄ vacancy (3+, spin 1/2), 1.10 eV for S on Zn (+, spin 1/2), 1.28 eV for interstitial Zn (+, spin 1/2), 1.40 eV for interstitial Sn (+, spin 1/2), 1.40 eV for the S vacancy (+, spin 1/2), 1.50 eV for S on Sn (+, spin 1/2), 2.36 eV for S on Ba (+, spin 1/2) and 2.78 eV for Zn on S (+, spin 1/2). Where a defect costs more at a greater charge, by these energies it never takes that charge with the Fermi level in the gap. Sn on Zn (2+) has 4 S at 2.36 to 2.43 Å, where Zn had 4 S at 2.29 to 2.39 Å.", "n-type limit: 0.64 eV, counted from the conduction-band bottom into the gap. With the Fermi level there, interstitial S (2−) costs nothing. This is with chemical potentials, counted from the elements at 0 K, of −4.37 eV for Ba, −1.24 eV for Zn, −0.36 eV for Sn and −0.71 eV for S, in equilibrium with solid ZnS from the Materials Project, solid BaSnS₃ from the Materials Project, solid Ba₂SnS₄ from the Materials Project and solid BaSn₂S₃ from the Materials Project.", "In that growth, with the Fermi level at the conduction-band bottom, the formation energies, in the order in which the acceptors would pin it, are −1.27 eV for interstitial S (2−), −1.25 eV for the Zn vacancy (2−), −1.23 eV for Zn on Sn (2−), −0.72 eV for the Ba vacancy (2−), −0.01 eV for the S vacancy (2−), 0.09 eV for the Sn vacancy (4−), 0.46 eV for S on Ba (3−, spin 1/2), 0.49 eV for the Sn vacancy (3−, spin 1/2), 0.69 eV for S on Ba (4−), 1.43 eV for Zn on S (4−), 0.82 eV for Ba on Sn (2−), 1.30 eV for Sn on S (3−, spin 1/2), 0.93 eV for S on Ba (2−), 0.58 eV for interstitial S (−, spin 1/2), 0.59 eV for Zn on Sn (−, spin 1/2), 0.67 eV for the Zn vacancy (−, spin 1/2), 2.20 eV for Ba on S (3−, spin 1/2), 1.67 eV for Sn on S (2−, spin 1), 2.21 eV for Zn on S (2−), 2.25 eV for Ba on S (2−), 1.73 eV for the Ba vacancy (−, spin 1/2), 1.98 eV for Sn on S (−, spin 1/2), 2.38 eV for Ba on Sn (−, spin 1/2), 2.57 eV for S on Ba (−, spin 1/2), 3.08 eV for Zn on S (−, spin 1/2) and 3.25 eV for Ba on S (−, spin 1/2). Where a defect costs more at a greater charge, by these energies it never takes that charge with the Fermi level in the gap. For Ba on S (4−) there is only a rough estimate from PBEsol, by which it would pin the Fermi level later. Interstitial S (2−) has 1 Zn at 2.28 Å, 1 Sn at 2.53 Å and 2 Ba at 3.09 Å, and one Zn atom has moved 1.1 Å towards it.", "HSE06 often falls short in a gap this wide. DD-RSH-CAM, a hybrid whose exact exchange follows the crystal's screening in r²SCAN, puts the band edges 4.2 eV apart, by our DFT code and without spin–orbit coupling. With its edges in place of HSE06's, the same defects would give a p-type limit of 1.23 eV and an n-type limit of 0.97 eV. In our tests on four oxides and nitrides, published n-type limits lay within about 0.2 eV of DD-RSH-CAM's, and three p-type ones between the two hybrids'.", "Interstitial Sn (4+), interstitial Sn (3+) and Sn on Ba (3+) are left out, since each doesn't hold that charge here, and takes electrons from the valence band or from distant atoms. The S vacancy (−) and Zn on S (3−) are left out, since each doesn't hold that charge here, and gives electrons to the conduction band or to distant atoms. Whether a defect holds a charge was tested only in PBEsol or r²SCAN, so a state that is left out might be held with the Fermi level between r²SCAN's band edge and HSE06's. A hole or an electron in a wide orbital that is made of a band's own states is taken to move with that band's edge from r²SCAN to HSE06. The formation energies above include that change, which is 0.41 eV for S on Ba (5+, spin 1/2)."]}, "run_times": {"this_property": ["Our DFT code, r²SCAN single point, 2 runs (56 atoms): 15 s (2×2×2 k-mesh) and 43 s (3×3×3 k-mesh) on 16 vCPUs (AMD EPYC).", "Our DFT code, r²SCAN single point with band energies, 2 runs (56 atoms, 2×2×2 k-mesh): 27 s (bands at 4 k-points) and 60 s (bands at 35 k-points) on 16 vCPUs (AMD EPYC).", "Our DFT code, HSE06 single point with band energies (56 atoms, 4 k-points, bands at 1 k-point): 11 min on 32 vCPUs (Intel Xeon).", "Our DFT code, r²SCAN single point with band energies (56 atoms, 3×3×3 k-mesh, bands at 4 k-points): 83 s on 16 vCPUs (Intel Xeon).", "Our DFT code, r²SCAN DFPT Γ-point phonons, permittivity and Born charges with their ground state (56 atoms, 16 k-points, further k-points of its own for the field's response): 20 min on 16 vCPUs (Intel Xeon).", "pydefect, finite-size charge corrections, 215 runs: 2 to 4 s each on 4 vCPUs, summing to 7.8 min.", "Our DFT code, r²SCAN DFPT permittivity and Born charges with their ground state (56 atoms, 16 k-points, further k-points of its own for the field's response): 2.2 min on 16 vCPUs (Intel Xeon).", "Our DFT code, RPA@r²SCAN dielectric matrix at one q-point with its ground state (56 atoms, 1 k-point, 6,190 empty bands, 100 eV screening cutoff): 16 min on 16 vCPUs (Intel Xeon).", "Our DFT code, DD-RSH-CAM single point (56 atoms, 4 k-points): 8.8 min on 32 vCPUs (Intel Xeon).", "Its runs, timed or not, include those on the perfect crystal, and any on an element, but not those behind its hull of competing phases."]}}